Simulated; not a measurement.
{"formula": "Ca4N2Se", "space_group": "Cmcm", "property": "elastic stiffness", "method": {"name": "r²SCAN, from the stresses under strains of about 1% with the atoms relaxed, at 0 K", "program": "dft", "known_error": "In our tests of r²SCAN on semiconductors and insulators without moments, the bulk modulus was typically 6% from the measured one (167 crystals), and the shear modulus 4%, mostly too high (57)."}, "notes": ["The constants are the independent ones, in Voigt's notation, with x along a and y in the plane of a and b.", "The first three moduli are a polycrystal's, as Hill's means of Reuss's and Voigt's bounds, and they give the sound speeds and the Debye temperature. The hydrostatic bulk modulus is a single crystal's, in the limit of zero pressure. The minimum conductivity is Cahill's estimate of what vibrations alone would carry in the same solid fully disordered, at high temperature, and isn't the crystal's.", "An elastically stable crystal can still have unstable vibrations.", "The remaining notes are on the crystal's structure and ground state.", "The gap in r²SCAN is typically 20 to 30% too narrow, by our tests."], "structure": {"cell": {"a": 3.726, "b": 12.219, "c": 12.126}, "sites": [["Ca", "4a", 0, 0, 0], ["Ca", "4c", 0, 0.4363, 0.25], ["Ca", "8f", 0, 0.2626, 0.6007], ["N", "8f", 0, 0.3629, 0.0684], ["Se", "4c", 0, 0.1111, 0.25]], "relaxed_in": "r²SCAN", "starting_structure": "a calculated one from the Alexandria database"}, "values": {"bulk_modulus_GPa": 67.7, "shear_modulus_GPa": 39.4, "young_modulus_GPa": 99.1, "poisson_ratio": 0.26, "elastically_stable": true, "elastic_constants_GPa": {"C11": 144, "C12": 28.7, "C13": 32.9, "C22": 119, "C23": 53.5, "C33": 116, "C44": 43.3, "C55": 33.5, "C66": 36.6}, "density_g_per_cm3": 3.22, "hydrostatic_bulk_modulus_GPa": 67.7, "bulk_modulus_bounds_GPa": [67.7, 67.7], "shear_modulus_bounds_GPa": [38.6, 40.3], "universal_anisotropy_index": 0.21, "bulk_over_shear_modulus": 1.72, "young_moduli_along_x_y_z_GPa": [133, 92.7, 89.3], "linear_compressibilities_along_x_y_z_per_TPa": [4.82, 5.04, 4.91], "longitudinal_sound_speed_km_per_s": 6.11, "transverse_sound_speed_km_per_s": 3.5, "mean_sound_speed_km_per_s": 3.89, "debye_temperature_K": 429, "minimum_lattice_thermal_conductivity_W_per_m_K": 1.0}, "ground_state": {"method": "r²SCAN", "program": "dft", "energy_above_hull_meV_per_atom": 42, "magnetic_order": "none"}, "run_times": {"this_property": ["r²SCAN relaxation in a fixed cell for the elastic constants, 7 runs (14 atoms, 80 k-points): from 9 s to 14 s (both of those: 4 steps) on 16 vCPUs (AMD EPYC), summing to 82 s."]}}